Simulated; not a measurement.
{"formula": "Ni5Rh2Cu", "space_group": "I4/mmm", "property": "optical response and colour of a metal", "method": {"name": "r²SCAN", "program": "dft", "known_error": "In our tests on 21 metals, its reflectance near 633 nm missed the measured one by 4 percentage points in the median, but by 19 to 28 in copper, TiN and AuAl₂, and in an earlier test by 38 in VN."}, "notes": ["The spectrum is that of independent particles, without local fields or spin–orbit coupling. The free electrons' damping isn't calculated, but taken as 0.1 eV. The transitions between bands are smeared by 0.1 eV, and their lifetimes, which would smooth peaks and dips, are left out.", "A reflectance is a flat surface's at normal incidence, and the colour is that of its mirror reflection in daylight. They and ε are means over polarisations. The film is free-standing and has that mean ε, and the sunlight is AM1.5G. The sphere is far smaller than the wavelength, and a value for a range is a mean over photon energy.", "These are the figures of the magnetic order that is given, and can change much with that order. The plasma energy and colour can be far off if the moments are false.", "The lowest plasmon is taken as the first energy at which ε₁ rises through zero with an ε₂ under 2, or under 5 if that zero is sharp.", "The remaining notes are on the crystal's structure and ground state.", "r²SCAN can give a metal moments that are too large, or that the real one lacks, and can choose the wrong order."], "caution": "The crystal's structure or ground state is in some doubt; see the notes after the results.", "values": {"unscreened_plasma_energy_of_free_electrons_eV": 5.78, "least_unscreened_plasma_energy_over_polarisations_eV": 5.34, "polarisation_of_plasmon_and_onset": "across c", "lowest_plasmon_eV": null, "interband_onset_eV": null, "reflectance_percent": {"450 nm": 70, "550 nm": 69, "633 nm": 73, "650 nm": 73}, "permittivity_at_633_nm": {"ε1": -18, "ε2": 24}, "interband_ε2": {"0.5 eV": 118, "0.75 eV": 81, "1 eV": 59, "1.25 eV": 46, "1.5 eV": 35, "2 eV": 22, "3 eV": 11, "5 eV": 5.3}, "plasmonic_quality_−ε1/ε2_at_633_nm": 0.76, "colour_CIELAB": {"L*": 87, "a*": 2, "b*": 1, "C*": 2}, "sunlight_absorbed_by_an_opaque_piece_percent": 25, "daylight_through_a_10_nm_film_percent": 18, "width_of_hyperbolic_range_eV": 0.0, "absorption_of_a_small_sphere_in_water_um2_per_um3": {"400 to 700 nm": 12, "700 to 1350 nm": 2.6}, "mean_interband_ε2_from_800_to_2500_nm": 64}, "structure": {"cell": {"a": 3.653, "c": 13.922}, "sites": [["Ni", "2a", 0, 0, 0], ["Ni", "8g", 0, 0.5, 0.1197], ["Rh", "4e", 0, 0, 0.2515], ["Cu", "2b", 0, 0, 0.5]], "relaxed_in": "r²SCAN", "starting_structure": "a calculated one from the Alexandria database"}, "ground_state": {"method": "r²SCAN", "program": "dft", "energy_above_hull_meV_per_atom": 48, "magnetic_order": "ferromagnetic"}, "notes_on_the_results": {"notes": ["The free electrons' plasma energy is 5.78 eV (6.0 across c and 5.3 along c). The plasmon is given for light polarised across c, where the crystal conducts best. That polarisation's ε₁ first rises through zero at 9.26 eV, but with an ε₂ of 2.3 that is too damped to count as a plasmon. With such a loss a zero counts only if its width is under a fifth of its energy, and this one's width is more than that energy. That polarisation has no plasmon up to 24 eV.", "For light polarised across c, the ε₂ of the transitions between bands is already over 1 at 0.3 eV, the lowest energy that is looked at, so no onset is given.", "At 633 nm, depending on the polarisation, it reflects 74% across c and 71% along c, a contrast of 3 points.", "The absorption of a small sphere of it in water has no strong, clear peak between 0.5 and 5 eV, but rises to 100 μm² per μm³ by 5 eV. The sphere's plasmon needs ε₁ near −3.5 and a small ε₂.", "The remaining notes are on the crystal's structure and ground state.", "The ground state leaves out spin–orbit coupling, which is strong on Rh, and can change or remove the moments, and with them the order and any gap."]}, "run_times": {"this_property": ["r²SCAN single point with independent-particle optics (8 atoms, 1,125 k-points, 141 bands, k·p interpolation between the k-points, spin-polarised): 5.7 min on 4 vCPUs (Intel Xeon)."]}}